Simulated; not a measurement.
{"formula": "Na3Si17", "space_group": "Fd-3m", "property": "relaxed structure and ground state", "method": {"name": "HSEsol", "program": "dft", "in_general": "The crystal is relaxed with density functional theory in a plane-wave PAW code, using HSEsol, a hybrid of PBEsol with a quarter of exact exchange at short range, with spin. DFT starts from a learned potential's guess (PET-MAD or PET-OMat) where that lies near the starting structure, and from the starting structure too where the guess goes far. A few collinear magnetic orders are tried wherever a moment survives, and the relaxation keeps the starting symmetry unless such an order lowers it. All this is at 0 K, for perfectly ordered crystals, without zero-point energy, spin–orbit coupling, a Hubbard U or long-range dispersion forces. Here r²SCAN relaxes each crystal first and searches its magnetic orders. HSEsol then relaxes it again on a coarser k-mesh, and its energy is corrected to the usual mesh by the change that r²SCAN shows between the two. In HSE06, where we tested it, that leaves an error of about 2 meV per atom in an insulator, and up to 20 in a metal. Where both functionals give a crystal no moments and a gap of over 0.15 eV, and r²SCAN shows that the coarser mesh displaces its structure, that is corrected in the same way.", "caveats": ["HSEsol keeps HSE06's screening length, which HSE06's authors chose partly by its agreement with 13 solids' measured band gaps."]}, "notes": ["HSEsol began from r²SCAN's result, and ran on a coarser k-mesh. Its energy is corrected to the usual mesh by the change that r²SCAN shows between the two, which in a metal leaves it uncertain by 5 to 20 meV per atom."], "values": {"volume_Å3_per_atom": 19.59, "density_g_per_cm3": 2.32, "formation_energy_eV_per_atom": 0.012, "band_gap_eV": 0.0, "magnetic_order": "none"}, "structure": {"origin_choice": 2, "cell": {"a": 14.636}, "sites": [["Na", "8a", 0.125, 0.125, 0.125], ["Na", "16d", 0.5, 0.5, 0.5], ["Si", "8b", 0.375, 0.375, 0.375], ["Si", "32e", 0.282, 0.282, 0.282], ["Si", "96g", 0.0673, 0.0673, 0.8712]], "relaxed_in": "HSEsol", "starting_structure": "a measured one from the Crystallography Open Database", "before_relaxation": {"space_group": "Fd-3m", "origin_choice": 2, "cell": {"a": 14.716}, "sites": [["Na", "8a", 0.125, 0.125, 0.125], ["Na", "16d", 0.5, 0.5, 0.5], ["Si", "8b", 0.375, 0.375, 0.375], ["Si", "32e", 0.282, 0.282, 0.282], ["Si", "96g", 0.0674, 0.0674, 0.8712]]}}, "measured": ["Measured at an unlisted temperature: a = 14.716 Å (Stefanoski et al., Crystal Growth & Design, 2013; COD 4507227). The relaxed volume is 1.6% smaller. In the measured cell, the relaxed fractional coordinates put every atom within 0.01 Å of its measured place."], "notes_on_the_results": {"notes": ["Relaxed Na₃Si₁₇: space group Fd-3m, 40 atoms in the primitive cell, 19.59 Å³ per atom, 2.32 g/cm³", "Neighbours: Na1 has 28 Si (12 at 3.90 and 16 at 3.98 Å). Na2 has 20 Si (2 at 3.17, 6 at 3.26 and 12 at 3.36 Å). Si1 has 4 Si at 2.36 Å and 4 Na at 3.17 Å. Si2 has 4 Si at 2.36 Å and 3 Na at 3.26 Å. Si3 has 4 Si (2 at 2.34, 1 at 2.36 and 1 at 2.39 Å) and 2 Na at 3.36 Å [2 more Na at 3.90 to 3.98 Å].", "Formation energy: 0.012 eV per atom, from bcc Na (space group Im-3m) and Si (space group Fd-3m).", "Magnetism: no moments.", "r²SCAN had relaxed the crystal to 19.92 Å³ per atom.", "Band gap (HSEsol): none, so it is a metal."]}, "run_times": {"this_calculation": ["The learned potential PET-MAD, first guess at the structure, which DFT may not use (40 atoms): 10 s on 4 vCPUs (Intel Xeon).", "r²SCAN single point, 2 runs (40 atoms, 16 k-points): 12 s and 22 s (spin-polarised) on 4 vCPUs.", "r²SCAN single point, 3 runs (40 atoms): from 8 s (4×4×4 k-mesh, light settings) to 17 s (4×4×4 k-mesh, spin-polarised, light settings) on 16 vCPUs, summing to 33 s.", "r²SCAN relaxation, 2 runs (40 atoms): 9 s (4×4×4 k-mesh, 5 steps) and 14 s (5×5×5 k-mesh, 3 steps) on 16 vCPUs (AMD EPYC).", "HSEsol relaxation (40 atoms, 16 k-points, 4 steps): 4.5 min on 16 vCPUs (Intel Xeon).", "Together these used 90 vCPU-minutes."]}}